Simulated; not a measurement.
{"material": "amorphous Ni₄₄Ta₃₁B₁₈P₇", "nominal_atomic_percent": {"B": 18.0, "Ni": 44.0, "P": 7.0, "Ta": 31.0}, "how_its_cells_were_made": "The learned potential PET-MAD-S 1.6 cooled 6 melts of about 100 atoms (starting temperature 4200 to 4500 K) at 110 to 120 K/ps, with its pressure corrected to DFT's, to 45% of their starting temperature, and then to 300 K in a few ps. VASP, in r²SCAN at one k-point, without spin, then relaxed each glass's atoms and volume at 0 K. So fast a quench leaves more disorder than a real glass has, and the composition may really crystallise or unmix.", "cells": 6, "density": {"method": "The volume that VASP's r²SCAN gave after the learned potential's quench.", "known_error": "Against 31 measured amorphous metals it was 3% high on average, and its root-mean-square error in a change was 9%.", "g_per_cm3": 11.8}, "resistivity": {"method": "Calculated by the Kubo–Greenwood formula, in r²SCAN without spin, by our plane-wave PAW DFT code, at 500 eV on a shifted 3×3×3 mesh. The formula's delta function is broadened to a half-width of 0.1 eV at 1/e of its height. The cells' conductivities are averaged over the axes and then over the cells. The structure is VASP's relaxed one, with no thermal motion, so the temperature enters only by the Fermi function. Spin–orbit coupling, localisation beyond the cell, and a real sample's impurities, voids and surfaces are left out.", "known_error": "It narrowly missed our bar on 93 measured amorphous metals with under 40% of Mn, Fe and Co. It was about 10% low on average, and the root-mean-square error of the logarithm was 26% (32% among films), against 53% for one constant. By a split made afterwards, the 71 that are based on transition metals give 21% against 28%, with 83% of clearly different pairs in the right order, where our bar is 85%. All ten that measure over 300 µΩ cm came out at 0.4 to 0.7 of that. Only one of the 93 held nitrogen, and none was a boride or phosphide of an early transition metal.", "numerical_tests": "In tests on other cells, a 4×4×4 mesh moved seven resistivities by −2 to +7%. In PBEsol, 200 atoms moved three glasses' by about 1%, and raised a better conductor's by 19%. Our own sum on VASP's matrix elements agreed within 3% in three cells, in r²SCAN and PBEsol.", "cautions": ["Some of these results are doubtful; see the notes after them."], "at_300_k_microohm_cm": 191.0, "its_standard_error_over_the_cells": 8.0, "by_cell_microohm_cm": {"1": 179.0, "2": 216.0, "3": 167.0, "4": 213.0, "5": 188.0, "6": 190.0}, "at_other_broadenings_microohm_cm": {"0.05 eV": 196.0, "0.2 eV": 184.0, "0.4 eV": 178.0}, "notes_on_the_results": {"cautions": ["In cells 2, 4 and 6, the program found no broadening at which the conductivity is level at 300 K.", "Among the checked alloys that were calculated at 100 to 200 µΩ cm, one constant did as well as this method (22%), so a small difference from another such alloy may not be real."]}}, "thermal_conductivity": {"method": "The electrons' part is from the same Kubo–Greenwood sums, in r²SCAN without spin, by our plane-wave PAW DFT code. The vibrations' part is by the harmonic theory of Allen and Feldman, in r²SCAN without spin, by our plane-wave PAW DFT code. That relaxed the atoms of cells 1 and 2 again, and found the force constants by perturbation theory, at 500 eV and Γ with the levels smeared by 0.2 eV. They were interpolated to 4×4×4 wavevectors, and the theory's delta function was given a standard deviation of 0.64 meV. The structure is frozen at every temperature. Anharmonicity and the long free paths of sound waves are left out.", "known_error": "It failed our check on 17 totals from laboratories, with a root-mean-square error of the logarithm of 44%, against 42% for a guess from one resistivity for all. Without one paper's three Fe–Sn films, whose values are indirect, those are 27 and 39%. By a split made afterwards, the seven non-magnetic ones, all bulk glasses of Zr or Pd, give 9 and 15%, but are too few to judge by. The electrons' part has the resistivity's error. In five non-magnetic glasses the vibrations' part was 0.4 to 0.8 of what the measured total leaves after the Wiedemann–Franz law. Only room temperature was compared.", "total_at_300_k_w_per_m_k": 4.33, "electrons_part_at_300_k_w_per_m_k": 3.83, "their_lorenz_number_v2_per_k2": 2.43e-08, "vibrations_part_at_300_k_w_per_m_k": 0.5, "total_by_temperature_w_per_m_k": {"100 K": 1.68, "150 K": 2.37, "200 K": 3.03, "250 K": 3.68, "300 K": 4.33, "400 K": 5.65, "500 K": 7.0, "600 K": 8.38}}, "thermopower": {"method": "The same Kubo–Greenwood sums, in r²SCAN without spin, by our plane-wave PAW DFT code.", "known_error": "It isn't converged in the mesh or the broadening, and halving or doubling that flipped its sign in about a third of 270 alloys. In three papers' nine glasses, eight of them based on Ca or Ga, its sign was right, and its root-mean-square error was 4 µV/K, against 6 for guessing zero. It didn't follow their changes with composition.", "at_300_k_microvolt_per_k": 0.5, "its_standard_error_over_the_cells": 2.0, "at_other_broadenings_microvolt_per_k": {"0.05 eV": 3.8, "0.2 eV": -0.1}}, "density_of_states": {"method": "Our sums over the same levels, in r²SCAN without spin, by our plane-wave PAW DFT code, each broadened by exp(−x²/s²) with s = 0.15 eV, and counting both spins.", "known_error": "It wasn't checked against measurements. A measured Sommerfeld coefficient is larger than the bare one, by the electrons' coupling to vibrations and spins.", "at_the_fermi_level_per_ev_and_atom": 0.59, "bare_sommerfeld_coefficient_mj_per_k2_and_mole_of_atoms": 1.4, "by_depth_below_the_fermi_level_per_ev_and_atom": {"0.5 eV": 0.72, "1 eV": 0.94, "1.5 eV": 1.32, "2 eV": 1.43, "2.5 eV": 1.45, "3 eV": 1.48, "3.5 eV": 1.33, "4 eV": 0.98, "4.5 eV": 0.69, "5 eV": 0.48, "5.5 eV": 0.39, "6 eV": 0.36, "6.5 eV": 0.31, "7 eV": 0.27, "7.5 eV": 0.19, "8 eV": 0.12}}, "thermodynamics": {"method": "Our harmonic sums over the modes of cells 1 and 2, in r²SCAN without spin, by our plane-wave PAW DFT code, at constant volume and with no part for electrons or spins.", "known_error": "They weren't checked against measurements. They leave out anharmonicity, expansion, the glass transition and the configurational entropy.", "heat_capacity_j_per_g_k": {"100 K": 0.146, "150 K": 0.193, "200 K": 0.222, "250 K": 0.24, "300 K": 0.252, "400 K": 0.267, "500 K": 0.274, "600 K": 0.279}, "vibrational_entropy_at_300_k_j_per_k_and_mole_of_atoms": 28.4, "zero_point_energy_mev_per_atom": 45.2}, "run_times": ["r²SCAN ground state and Kubo–Greenwood sums in our DFT code, 6 runs (100 atoms): 191 to 258 s each on 16 vCPUs (AMD EPYC).", "r²SCAN relaxation, perturbation theory and Allen–Feldman sums in our DFT code, 2 runs (100 atoms): 608 to 622 s each on 16 vCPUs (AMD EPYC)."]}